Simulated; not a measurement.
{"formula": "CaAl2", "space_group": "Fd-3m", "property": "the elastic constants, and the bulk, shear and Young's moduli", "method": {"name": "small strains, starting from the crystal as relaxed in PBE+D3", "program": "our DFT code", "run_in": "PBE+D3", "as_run": ["Our DFT code strained the relaxed crystal, in PBE+D3."], "in_general": "The cell is strained slightly along each independent direction, its atoms are relaxed, and the elastic constants are read from the stresses, in the ground state's own method and magnetic order. The moduli are Hill's means for a dense polycrystal at 0 K. They say how a perfect crystal gives at first, and nothing of when it yields or breaks. Our DFT code, VASP or ABINIT gives the forces and stresses, and our own scripts fit the constants to them. Outside our DFT code they also relax the atoms, and they correct VASP's stress for its cutoff."}, "notes": ["Our DFT code strained the relaxed crystal, in PBE+D3."], "values": {"bulk_modulus_in_GPa": 61, "shear_modulus_in_GPa": 46, "Young's_modulus_in_GPa": 110}, "structure": {"origin_choice": 2, "cell": {"a": 7.9}, "sites": [["Ca", "8a", 0.125, 0.125, 0.125], ["Al", "16d", 0.5, 0.5, 0.5]], "relaxed_in": "PBE+D3", "starting_structure": "a measured one from the Crystallography Open Database"}, "notes_on_the_results": {"notes": ["Elastic constants in GPa (atoms relaxed under strains of about 2%): C₁₁ = 123, C₁₂ = 30.2, C₄₄ = 45.6.", "A polycrystal, by Hill's mean: bulk modulus 61.2 GPa, shear modulus 46.0 GPa, Young's modulus 110 GPa, Poisson's ratio 0.20."]}, "run_times": {"this_calculation": ["Our DFT code, PBE+D3 relaxation in a fixed cell for the elastic constants, 2 runs (6 atoms, 12×12×12 k-mesh): 8 s (3 steps) and 14 s (2 steps) on 16 vCPUs (AMD EPYC)."]}}